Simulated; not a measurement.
{"formula": "Cs3Np2Br9", "space_group": "R-3c", "property": "orbital make-up of the electronic states", "method": {"name": "r²SCAN+U (U = 1 eV on Np), with Löwdin's projections of the states", "program": "dft", "known_error": "We haven't tested it with a U on an f shell, and without a U another choice of orbitals often changes a share by 10 to 60% of itself, and typically moves a centre by 0.1 eV, or by 0.3 for an early metal's d and 0.7 for a metal's p."}, "notes": ["The DFT code projects the states on free atoms' orbitals, made orthogonal by Löwdin's method, and our own script averages over energy, so counts and shares are approximate.", "A shell's centre is the mean energy of the middle 80% of its filled states, over all its element's atoms, and its marks are the means around their 10% and 90% points. Its count includes its share of the bonds, so a formally empty shell has one too.", "Energies are from the valence-band top, and states are counted down to −12 eV, or −17 for Cs 5p, Np 6d and Br 4p. A shell may have gaps between its marks, so its centre is a mean and needn't be a level. Weight in a distant band can pull a mark far out, and the centre too.", "The U lowers the filled states of the shell that it acts on and raises the empty ones, so these figures depend on its size.", "In reality the 5f states of Np are much changed by spin–orbit coupling and by correlation, which are left out, so their figures are only a rough guide.", "The shares of the highest filled and the lowest empty state are means over any states that are degenerate with them. Those within 0.3 eV can differ, since a flatter band nearby can outweigh that state.", "The rest of the states lies in shells that aren't named, such as most elements' outer s, or in no orbital, as between the atoms. Most metals' empty p shells aren't projected on, so their neighbours' counts and shares take in part of that weight.", "The empty d shell of Cs isn't projected on, so the other atoms' shares take in part of that weight.", "The d shell of Np is wide enough to take in part of the neighbours' states, so its weight in the filled states can be too high.", "These states are calculated without spin–orbit coupling, which would split Br 4p and Cs 5p.", "The remaining notes are on the crystal's structure and ground state.", "The ground state's moments on neptunium are the spins alone, without the orbital moments that spin–orbit coupling brings. The real moments on neptunium, and their order, may be quite different, or they may vanish.", "r²SCAN+U can choose the wrong magnetic order, or give one to a crystal that really has none."], "caution": "The crystal's structure or ground state is in some doubt; see the notes after the results.", "values": {"filled_shells": {"Cs 5p": {"electrons_per_atom": 6.0, "centre_eV": -7.92, "lower_mark_eV": -8.0, "upper_mark_eV": -7.9}, "Np 6d": {"electrons_per_atom": 1.8, "centre_eV": null, "lower_mark_eV": null, "upper_mark_eV": -1.9}, "Np 5f": {"electrons_per_atom": 4.2, "centre_eV": -0.22, "lower_mark_eV": -1.8, "upper_mark_eV": 0.0}, "Br 4p": {"electrons_per_atom": 5.5, "centre_eV": -2.3, "lower_mark_eV": -3.3, "upper_mark_eV": -1.6}}, "shares_within_0.3_eV_of_the_valence_band_top_percent": {"Np 5f": 88, "Br 4p": 10, "Np 6d": 1, "the rest": 1}, "shares_within_0.3_eV_of_the_conduction_band_bottom_percent": {"Np 5f": 95, "Br 4p": 2, "Np 6d": 1, "the rest": 2}, "shares_of_the_highest_filled_state_percent": {"Np 5f": 86, "Br 4p": 12, "Np 6d": 1, "the rest": 1}, "shares_of_the_lowest_empty_state_percent": {"Np 5f": 94, "Np 6d": 3, "Br 4p": 1, "the rest": 3}}, "structure": {"cell": {"a": 13.986, "c": 19.688}, "sites": [["Cs", "18e", 0.3351, 0, 0.25], ["Np", "12c", 0, 0, 0.1468], ["Br", "18e", 0.8424, 0, 0.25], ["Br", "36f", 0.0097, 0.1848, 0.4171]], "relaxed_in": "r²SCAN+U (U = 1 eV on Np)", "starting_structure": "a calculated one from the Alexandria database"}, "ground_state": {"method": "r²SCAN+U", "program": "dft", "energy_above_hull_meV_per_atom": 14, "magnetic_order": "antiferromagnetic"}, "notes_on_the_results": {"notes": ["Part of Np 6d lies far down, among the s bands, which pull its lower mark down to −14.5 eV, and can pull its centre too, which comes out at −4.27 eV, so neither is given as a value.", "The highest energy at which Cs 5p holds most of the states is −7.83 eV, and the next band begins 3.85 eV above that.", "The remaining notes are on the crystal's structure and ground state.", "The electrons with a U may settle in several states, and this is the lowest that a search found in this cell."]}, "run_times": {"this_property": ["r²SCAN+U single point with density of states (28 atoms, 3×3×3 k-mesh, 6×6×6 k-mesh for the density of states, spin-polarised): 10 min on 16 vCPUs (Intel Xeon)."]}}